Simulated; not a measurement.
{"material": "amorphous In₅₂Sn₂₈Zn₂₀ oxide", "nominal_atomic_percent": {"In": 20.47, "O": 60.63, "Sn": 11.02, "Zn": 7.87}, "how_its_cells_were_made": "The learned potential PET-MAD-S 1.6 cooled 6 melts of about 100 atoms (starting temperature 3300 to 4200 K) at 73 to 93 K/ps, with its pressure corrected to DFT's, to 45% of their starting temperature, and then to 300 K in a few ps. VASP, in r²SCAN+rVV10 without spin, then relaxed each glass's atoms and volume at 0 K. Springs kept the hot anions from pairing. So fast a quench leaves more disorder than a real glass has, and the composition may really crystallise or unmix.", "cell": "Number 4 of 6. One cell's values scatter about the glass's.", "atoms_in_the_cell": {"In": 20, "O": 60, "Sn": 11, "Zn": 8}, "structure": {"method": "A learned potential's quench, last relaxed in r²SCAN+rVV10 by our DFT code.", "cubic_cell_side_angstrom": 10.896, "positions_angstrom": {"In": [[3.55, 2.7, 1.24], [5.06, 1.17, 6.6], [3.54, 10.53, 3.1], [10.21, 7.43, 8.0], [0.46, 0.72, 2.62], [5.45, 5.93, 5.97], [10.6, 0.1, 8.41], [3.61, 7.66, 10.53], [8.4, 0.47, 5.24], [10.58, 4.23, 6.79], [5.51, 8.93, 5.0], [3.45, 9.7, 7.42], [1.3, 5.11, 10.09], [2.61, 4.24, 4.11], [2.21, 7.38, 2.31], [8.26, 7.53, 5.3], [1.96, 1.59, 5.63], [8.45, 4.15, 4.27], [8.64, 1.24, 0.7], [2.62, 4.98, 7.34]], "O": [[7.6, 8.94, 9.25], [9.1, 0.68, 9.67], [3.24, 5.9, 9.37], [8.96, 6.54, 9.39], [4.28, 3.89, 2.86], [4.3, 10.58, 5.21], [1.49, 3.66, 5.95], [3.3, 5.77, 5.42], [9.93, 10.53, 4.05], [0.4, 0.4, 6.48], [9.57, 5.62, 5.5], [3.23, 9.33, 9.45], [7.73, 3.02, 0.02], [1.3, 7.03, 0.17], [4.27, 9.79, 1.12], [1.29, 0.54, 9.77], [6.45, 1.94, 8.1], [1.84, 8.78, 6.52], [10.17, 10.29, 1.37], [4.92, 1.21, 2.48], [4.54, 7.96, 6.66], [9.28, 3.64, 8.29], [3.99, 6.72, 1.4], [6.59, 1.53, 5.21], [1.03, 7.96, 4.06], [6.59, 0.51, 10.56], [0.66, 5.86, 7.87], [7.09, 6.98, 6.87], [10.39, 4.54, 0.08], [2.36, 0.92, 1.67], [9.18, 7.67, 3.49], [6.72, 4.25, 5.61], [1.9, 3.83, 0.78], [5.07, 3.87, 10.89], [3.11, 0.95, 7.39], [1.24, 2.73, 3.44], [6.81, 8.48, 1.52], [5.65, 7.16, 9.72], [3.94, 2.54, 5.21], [7.05, 3.36, 2.95], [6.16, 6.98, 4.23], [9.9, 8.5, 6.29], [3.8, 8.42, 3.61], [9.03, 2.74, 5.79], [6.99, 4.61, 8.74], [7.37, 5.67, 0.42], [5.69, 10.24, 7.69], [7.68, 0.14, 2.23], [10.1, 2.16, 1.84], [3.86, 1.53, 10.33], [7.45, 9.5, 4.59], [4.68, 4.64, 7.52], [1.72, 10.86, 4.2], [1.37, 5.53, 2.95], [1.69, 3.61, 8.64], [8.63, 0.05, 7.23], [9.27, 8.0, 0.86], [1.76, 9.27, 1.21], [10.82, 9.02, 9.18], [9.68, 4.87, 2.84]], "Sn": [[0.25, 3.88, 1.94], [0.43, 9.55, 5.28], [7.57, 3.36, 7.21], [8.65, 4.61, 10.03], [5.48, 2.55, 3.85], [5.18, 5.21, 9.39], [0.09, 8.73, 0.23], [8.63, 9.29, 2.52], [7.6, 7.56, 10.7], [2.82, 10.71, 0.01], [7.38, 10.89, 8.78]], "Zn": [[2.74, 7.63, 5.23], [6.17, 8.23, 8.01], [2.43, 1.95, 9.0], [5.84, 2.22, 10.09], [10.62, 6.37, 3.82], [5.42, 7.39, 2.47], [6.02, 10.53, 1.3], [6.61, 4.16, 1.31]]}}, "density": {"method": "The volume that VASP's r²SCAN+rVV10 gave after the learned potential's quench.", "known_error": "It was 4% from the measured density (root mean square) in 45 oxide glasses and dense films.", "g_per_cm3": 6.53}, "thermal_conductivity": {"method": "Calculated by the harmonic theory of Allen and Feldman, in r²SCAN+rVV10 without spin, by our plane-wave PAW DFT code. That relaxed the cell's atoms again at its volume, to 0.003 eV/Å, and found its force constants by perturbation theory, at 500 eV and Γ. They were interpolated to 4×4×4 wavevectors, with the long-ranged forces of the Born charges. A mode's diffusivity sums its couplings to the others by the heat flux, and we gave that sum's delta function a Gaussian's standard deviation of 1 meV, which is four spacings of the lower half of the modes. The modes have Bose–Einstein statistics, and the structure is frozen at every temperature. Anharmonicity, the long free paths of sound waves, any electrons' heat and a film's interfaces are left out.", "known_error": "It usually reads low, and it failed its check on films. For about 55 bulk oxide glasses at room temperature, it gave a median 0.8 of the measured value, and 0.65 to 1.1 for eight in ten. About a quarter of those were measured as diffusivities, which we multiplied by our own heat capacities. For 19 oxide and nitride films the median was 0.8 too, but that range was 0.5 to 1.6, and it predicted the changes between one laboratory's films no better than assuming none. In–Zn and In–Ga–Zn oxides read 0.45 to 0.75, and no oxide of Hf or Zr could be checked. Other temperatures are nearly unchecked, and the cold values can be much lower still, as Si₃N₄'s was at 100 K.", "at_300_k_w_per_m_k": 0.758, "along_x_y_and_z_at_300_k_w_per_m_k": [0.797, 0.714, 0.764], "by_temperature_w_per_m_k": {"100 K": 0.427, "150 K": 0.561, "200 K": 0.652, "250 K": 0.715, "300 K": 0.758, "400 K": 0.81, "500 K": 0.838, "600 K": 0.854}}, "dielectric_response": {"method": "Perturbation theory in r²SCAN+rVV10 by our DFT code, on a shifted 2×2×2 mesh, with the ions' part from the harmonic modes at Γ. One soft mode can dominate that part in a cell.", "known_error": "These weren't themselves checked against measurements. In 356 oxide cells both constants were a median 2% above those of a method in VASP, whose static constant erred by about 25% against measured oxides. That one was 1.6 to 1.8 times too high for five of nine films with much La or Zr, and only 0.4 to 0.6 of the four highest measured constants, those of Nb₂O₅, SrTa₂O₆, LaLuO₃ and a bismuth borate.", "electronic_dielectric_constant": 4.33, "static_dielectric_constant": 14.6, "mean_born_charges_e": {"In": 3.26, "O": -2.11, "Sn": 4.0, "Zn": 2.15}}, "run_times": ["r²SCAN+rVV10 relaxation, perturbation theory with a field and Allen–Feldman sums in our DFT code (99 atoms): 697 s on 16 vCPUs (AMD EPYC)."]}